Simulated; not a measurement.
{"formula": "NaNO2", "space_group": "Imm2", "property": "relaxed structure and ground state", "method": {"name": "r²SCAN0", "program": "dft", "in_general": "The crystal is relaxed with density functional theory in a plane-wave PAW code, using r²SCAN0, a hybrid of r²SCAN with a quarter of exact exchange, with spin. DFT starts from a learned potential's guess (PET-MAD or PET-OMat) where that lies near the starting structure, and from the starting structure too where the guess goes far. A few collinear magnetic orders are tried wherever a moment survives, and the relaxation keeps the starting symmetry unless such an order lowers it. All this is at 0 K, for perfectly ordered crystals, without zero-point energy, spin–orbit coupling, a Hubbard U or long-range dispersion forces. Here r²SCAN relaxes each crystal first and searches its magnetic orders. r²SCAN0 then relaxes it again on a coarser k-mesh, and its energy is corrected to the usual mesh by the change that r²SCAN shows between the two. In HSE06, where we tested it, that leaves an error of about 2 meV per atom in an insulator, and up to 20 in a metal. Where both functionals give a crystal no moments and a gap of over 0.15 eV, and r²SCAN shows that the coarser mesh displaces its structure, that is corrected in the same way."}, "values": {"volume_Å3_per_atom": 12.76, "density_g_per_cm3": 2.24, "formation_energy_eV_per_atom": -0.892, "band_gap_eV": 5.55, "least_direct_gap_eV": 5.74, "magnetic_order": "none"}, "structure": {"cell": {"a": 3.477, "b": 5.346, "c": 5.492}, "sites": [["Na", "2a", 0, 0, 0], ["N", "2a", 0, 0, 0.4656], ["O", "4d", 0, 0.195, 0.5873]], "relaxed_in": "r²SCAN0", "starting_structure": "a measured one from the Crystallography Open Database", "before_relaxation": {"space_group": "Imm2", "cell": {"a": 3.502, "b": 5.379, "c": 5.521}, "sites": [["Na", "2a", 0, 0, 0], ["N", "2a", 0, 0, 0.4656], ["O", "4d", 0, 0.1965, 0.5883]]}}, "measured": ["Measured at 30 K: a = 3.502 Å, b = 5.379 Å and c = 5.521 Å (Gohda et al., Acta Crystallographica B, 2000; COD 2101996). The relaxed volume is 1.8% smaller. In the measured cell, the relaxed fractional coordinates put every atom within 0.01 Å of its measured place."], "notes_on_the_results": {"notes": ["Relaxed NaNO₂: space group Imm2, 4 atoms in the primitive cell, 12.76 Å³ per atom, 2.24 g/cm³", "Neighbours: Na has 6 O (4 at 2.43 and 2 at 2.49 Å) and 1 N at 2.56 Å [1 more N at 2.93 Å]. N has 2 O at 1.24 Å (115° apart) and 1 Na at 2.56 Å. O has 1 N at 1.24 Å and 3 Na (2 at 2.43 and 1 at 2.49 Å). The shortest Na–Na distance is 3.48 Å.", "Formation energy: −0.892 eV per atom, from bcc Na (space group Im-3m), N₂ molecules and O₂ molecules.", "Magnetism: no moments.", "r²SCAN had relaxed the crystal to 12.96 Å³ per atom.", "Band gap (r²SCAN0): 5.55 eV, indirect, from a point near k = (0.43, 0.57, 0.14) to a point near k = (0.44, 0, 0). The least direct gap is 5.74 eV, at a point near k = (0.48, 0, 0). The nitrite ion also absorbs light near 3.5 eV, by an excitation within the ion, which a band gap leaves out (in water at 354 nm: Holliman et al., 2017, Sci. Rep. 7, 11105). On this structure r²SCAN's gap is 2.92 eV, from the zone-boundary point k = (0.5, 0.5, 0.5) to a point near k = (0.44, 0, 0), and its least direct gap is 3.10 eV. Here k is in the reciprocal axes of the conventional cell."]}, "run_times": {"this_calculation": ["The learned potential PET-MAD, first guess at the structure, which DFT may not use (4 atoms): 13 s on 4 vCPUs (Intel Xeon).", "r²SCAN single point, 4 runs (4 atoms): from 2 s (144 k-points) to 10 s (180 k-points, spin-polarised) on 4 vCPUs, summing to 21 s.", "r²SCAN relaxation (4 atoms, 180 k-points, 5 steps): 9 s on 4 vCPUs (AMD EPYC).", "r²SCAN0 relaxation (4 atoms, 144 k-points, 5 steps): 67 s on 16 vCPUs (Intel Xeon).", "r²SCAN single point with band energies, 3 runs (4 atoms, 180 k-points): from 2 s (bands at 22 k-points) to 4 s (bands at 15 k-points) on 4 vCPUs, summing to 10 s.", "r²SCAN0 single point with band energies (4 atoms, 7×7×7 k-mesh, bands at 4 k-points): 42 s on 16 vCPUs (AMD EPYC).", "Together these used 33 vCPU-minutes."]}}